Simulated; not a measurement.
{"property": "core-level binding energies and their shifts (XPS)", "surface": "Si(111), with one H on each top Si atom", "species": "BH3 (borane), adsorbed whole. Its B is bonded to 1 H and 1 Si of the surface.", "structure_from": "r²SCAN+rVV10 in our DFT code relaxed it, after a search with a learned potential. It's the lowest structure found in which the adsorbate stays whole, and its reactions, which may lead lower, weren't searched for. In that functional it lies at -0.83 eV from the clean slab and the free adsorbate.", "series": ["Core levels after adsorption of compounds of B on Si(111), with one H on each top Si atom, changing the ligands", "Core levels after adsorption of the compounds MH3 on Si(111), with one H on each top Si atom, changing the central atom M"], "slab": "The slab was cut from the bulk crystal, with 3 bilayers and an H-capped back. The lowest bilayer and its H are held. Here its cell has 54 Si, 21 H and B in all, on 1.15 nm², which makes 0.87 of the added species per nm².", "definition": "A binding energy is the energy that takes one electron out of that atom's core shell, with the other electrons relaxed and the nuclei held, as in the main line of an X-ray photoelectron spectrum (XPS). It counts from the clean face's vacuum level, with the substrate's own lines held where they are on the clean face, as spectra are aligned in practice. A measured spectrum counts from the sample's Fermi level, and so lies several eV lower, so it's the distances between the lines here, the substrate's included, that compare with one. A shift is this line less the other, so that a positive one is a higher binding energy. Its initial-state part is the change in the depth of the shell's Kohn–Sham level without a hole, and its final-state part is the rest, which is negative where the hole is better screened. Satellites, multiplets and vibrations are left out.", "method": "Plane-wave PAW DFT in VASP 6.6.1, in r²SCAN, HSE06 and PBEsol, all on that one structure, with a cutoff of 450 eV, real-space projectors, Gaussian smearing of 0.05 eV, a shifted 2×2 mesh, and the Coulomb kernel cut off across the vacuum. The PAW files are Si_GW, H and B. Each energy is the difference of two self-consistent total energies, with and without the hole (ΔSCF). The hole is spherical and has no spin, and the rest of the core is frozen. The runs have no spin. The electron leaves the slab. Our own classical correction turns the thin slab, with a hole in every cell, into a thick solid with one hole. It treats the hole as a charge in a layered dielectric (after Komsa and Pasquarello, Phys. Rev. Lett. 110, 095505, 2013), whose permittivity is the slab's own answer to a field in r²SCAN. With a hole the bands' fillings are held, with few or no empty bands, so VASP's warnings of too few bands and of their order are expected. The energy is minimised until a step gains under 3 meV, or for at most 16 steps (twice, if those still gain over 30), in PBEsol from the ground state's orbitals, and then in each other functional from the last one's. That aims at the state which grows out of the ground state, though where the hole pulls an empty level down, electrons can drift into it. HSE06 took one point of that mesh, plus r²SCAN's change from there to the whole mesh. Charges are Bader's, from critic2, and count the hole's own. They're only a rough guide to a shift, since a hole makes its atom's basin swell, and the border between two atoms of one element moves easily. So a species' gain of Bader electrons overstates what the hole draws from the slab, most of all where its atom is bonded to the surface. A bond here is a distance within about 0.4 Å of the sum of two covalent radii.", "scale": "The calculation gives only differences, so each functional is made to match one measured line of each element, which no shift depends on: B 1s at 199.98 eV in BCl3 gas (as given by Beach, 1985); Si 2p3/2 at 107.1 eV in SiH4 gas (our estimate from the 107.3 eV that Ozaki et al., 2016 give for Si 2p, which we take for the doublet's centre).", "known_errors": "Our lab check was on bare and ended faces of Si, Ge, diamond and SiC, small organic molecules on Si and Ge, and bare III–V faces. r²SCAN missed 31 measured shifts between two lines of one element in one sample by 0.12 eV on average, or 25% of their mean size (HSE06 by 0.12 eV and PBEsol by 0.14 eV), and by 0.6 at most, and had the right sign in 24 of the 25 of 0.2 eV or more. It missed 6 distances between lines of unlike elements by 0.17 eV on average, or 0.06% (HSE06 by 0.16 eV and PBEsol by 0.24 eV), and by 0.3 at most. In a change of those from one species or surface to another it missed by 0.23 eV, or 25% of the changes' mean size. That met our own marks. It had no case like this one, with such a species on this sort of substrate, so these values' errors may be larger. On the molecules by which we chose the PAW files, r²SCAN's shifts differed on average from those of all-electron PySCF, whose whole core relaxes, by 0.10 eV for B (3%; 5 molecules; 0.12 eV in the final-state part alone) and 0.18 eV for Si (7%; 6 molecules; 0.11 eV in the final-state part alone). In tests on a few insulators and semiconductors, a line moved by 0.03 eV on average and 0.16 at most with the holes twice as far apart, at the same coverage (21 holes, in PBEsol); by 0.03 eV on average and 0.10 at most with a thicker slab (9 holes, in PBEsol); by 0.01 eV on average and 0.08 at most with a finer k-mesh (15 holes, in PBEsol); by 0.03 eV on average and 0.13 at most with a cutoff of 600 eV and exact projectors (9 holes, in r²SCAN). No shift of a surface species from a free molecule was checked against measurements, and such a one also has the error of the face's vacuum level. The lines are for this coverage, and include the field of the species in the other cells. In three PBEsol tests outside metals, a quarter of the coverage moved a line by 0.14 to 0.37 eV, or 14 to 27% of the species' change to the vacuum level. A line also depends on its structure: bonds 0.02 Å shorter moved one molecule's Hf 4f by 0.22 eV.", "substrate": {"about": "Its own lines are of a hole on one atom near the clean slab's middle, which is only 4 Å under its outermost atoms, moved by their initial-state shifts to the mean of that element's atoms there.", "binding_energy_eV": {"Si 2p3/2": {"r²SCAN": 103.99, "HSE06": 104.06, "PBEsol": 104.13}}, "electronic_permittivity_in_the_slab's_middle_in_r²SCAN": 10.5, "change_of_the_vacuum_level_from_the_clean_face's_in_r²SCAN_eV": 0.33}, "lines": [{"line": "B 1s", "atom": "B1", "which_is": "B in BH3, bonded to 4 H, and to Si of the surface", "atoms_like_it_with_itself": 1, "bond_lengths_ang": {"H": [1.2, 1.2, 1.22, 1.29], "surface Si": [2.22]}, "height_over_the_clean_face's_outermost_heavy_atom_ang": 2.2, "binding_energy_eV": {"r²SCAN": 192.94, "HSE06": 192.74, "PBEsol": 193.11}, "shifts": [{"from": "free BH3's B bonded to 3 H", "eV": {"r²SCAN": -4.9, "HSE06": -4.94, "PBEsol": -5.08}, "initial-state_part_in_r²SCAN_eV": -1.28, "final-state_part_in_r²SCAN_eV": -3.62}], "in_r²SCAN": {"bader_charge_without_and_with_the_hole_e": [1.68, -0.22], "species'_gain_of_bader_electrons_with_the_hole": 0.28, "correction_for_the_hole's_images_already_included_eV": 2.63}}, {"line": "Si 2p3/2", "atom": "Si2", "which_is": "surface Si bonded to H and 3 Si, and to B of the species", "atoms_like_it_with_itself": 1, "bond_lengths_ang": {"H": [1.66], "Si": [2.35, 2.35, 2.37], "species B": [2.22]}, "height_over_the_clean_face's_outermost_heavy_atom_ang": 0.0, "binding_energy_eV": {"r²SCAN": 104.91, "HSE06": 105.01, "PBEsol": 104.96}, "shifts": [{"from": "the substrate's own line", "eV": {"r²SCAN": 0.91, "HSE06": 0.94, "PBEsol": 0.83}, "initial-state_part_in_r²SCAN_eV": 0.72, "final-state_part_in_r²SCAN_eV": 0.19}], "in_r²SCAN": {"bader_charge_without_and_with_the_hole_e": [0.52, -0.75], "correction_for_the_hole's_images_already_included_eV": 2.35}}], "agreement_of_the_functionals": {"shifts_whose_sign_they_agree_on": 2, "shifts_whose_sign_they_disagree_on": 0, "their_mean_span": "0.15 eV, or 5% of the shifts' mean size"}, "clean_face's_top_atoms'_binding_energies_in_r²SCAN_eV": ["Si bonded to H and 3 Si, 0.0 Å deep: 104.18", "Si bonded to 4 Si, 0.8 Å deep: 104.00"], "structure": {"about": "In Å, with z along the outward normal. The atoms with lines are numbered, and the rest of the species and the slab's nearest atoms follow.", "cell_ang": [[11.531, 0.0, 0.0], [-5.766, 9.986, 0.0], [0.0, 0.0, 22.0]], "atoms": ["B1 0.00 0.00 0.00", "Si2 0.01 -0.39 -2.19", "H 0.02 -1.09 -0.68", "H -1.06 -0.10 0.56", "H 0.01 1.00 -0.70", "H 1.04 -0.09 0.59", "Si -1.93 0.68 -2.94", "Si 1.95 0.68 -2.94", "Si 0.01 -2.63 -2.97", "H 1.96 2.92 -0.69", "H -1.94 2.91 -0.69", "H -3.85 -0.44 -0.68", "Si 1.94 2.90 -2.18", "Si -1.92 2.90 -2.18", "H 3.87 -0.44 -0.68", "H 1.91 -3.75 -0.70", "H -1.89 -3.75 -0.70"]}, "run_times": ["the ground state of a slab in VASP, in PBEsol and then r²SCAN, with its answer to a field (76 atoms): 349 s on 16 vCPUs (AMD EPYC).", "the ground state of a slab in VASP, in PBEsol and then r²SCAN and then HSE06 (76 atoms): 324 s on 16 vCPUs (Intel Xeon).", "a core hole of a slab in VASP, in PBEsol and then r²SCAN, 2 runs (76 atoms): 184 to 240 s each on 16 vCPUs (AMD EPYC, Intel Xeon).", "a core hole of a slab in VASP, in PBEsol and then r²SCAN and then HSE06, 2 runs (76 atoms): 283 to 302 s each on 16 vCPUs (AMD EPYC, Intel Xeon)."]}